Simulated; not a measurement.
{"formula": "Li3TaO4", "space_group": "C2/m", "property": "phonon spectrum", "method": {"name": "harmonic phonons by finite displacements in r²SCAN", "program": "The DFT code for the forces and phonopy 4.13 for the interpolation, with our own scripts for the force constants and sums", "known_error": "In our tests of r²SCAN on insulators without moments, the highest optical frequency at Γ, without any longitudinal shift, was typically 1.3% from the measured one (91 crystals) and the entropy at 298 K 1.2% (62), with nine in ten within about 6 and 4%, but one soft polar mode was 30% too low."}, "notes": ["The force constants are from frozen waves at 14 distinct wavevectors, on a superlattice that is at least 10 Å across.", "The LO–TO splitting is from Born charges and ε∞ found by perturbation theory with r²SCAN.", "The optical frequencies at Γ are without the shift of the longitudinal modes.", "The sums over the modes are given whether or not the crystal survives to each temperature, and leave out anharmonicity and thermal expansion.", "An instability between the calculated wavevectors could be missed, as could a weak one to a uniform strain.", "The Debye temperature is that of a Debye spectrum with the same mean frequency, and can lie far from the usual one, which rests on the sound waves.", "The dispersion's lines are in the reciprocal axes of the conventional cell, and run from Γ up to the wave that doubles the primitive cell. A point with * is interpolated, which is least sure for the lowest branches, and can make a real mode imaginary. At ζ = 0 the longitudinal modes have their shift for that direction.", "Wavevectors q are in the reciprocal axes of the conventional cell.", "The values leave out spin–orbit coupling.", "The remaining notes are on the crystal's structure and ground state.", "In a wide-gap oxide of Ti, V, Nb, Ta, Mo or W, the gap in r²SCAN is typically 0 to 15% below the measured edge of absorption, by our tests."], "caution": "Some of these results are doubtful; see the notes after them.", "structure": {"cell": {"a": 9.82, "b": 3.041, "c": 5.113, "beta": 102.5}, "sites": [["Li", "2a", 0, 0, 0], ["Li", "4i", 0.2486, 0, 0.7925], ["Ta", "2d", 0, 0.5, 0.5], ["O", "4i", 0.1119, 0, 0.3907], ["O", "4i", 0.38, 0, 0.1451]], "relaxed_in": "r²SCAN", "starting_structure": "a calculated one from the Open Quantum Materials Database"}, "values": {"has_imaginary_modes": null, "highest_frequency_cm-1": 827, "optical_frequencies_at_gamma_cm-1": [100, 206, 241, 242, 260, 269, 294, 295, 332, 346, 352, 378, 426, 431, 483, 496, 509, 526, 616, 620, 761], "highest_longitudinal_frequency_at_gamma_cm-1": 826, "frequencies_at_zone_boundary_cm-1": {"q = (1, 0, 1/2)": [18, 90, 103, 122, 222, 225, 250, 293, 299, 305, 333, 334, 355, 363, 365, 417, 440, 503, 516, 523, 551, 651, 665, 780], "q = (1/2, 1/2, 1/2)": [38, 125, 229, 240, 257, 261, 265, 269, 310, 335, 341, 352, 355, 389, 423, 435, 487, 490, 501, 521, 584, 602, 636, 758], "q = (1, 0, 0)": [38, 66, 120, 167, 195, 209, 239, 258, 269, 272, 317, 320, 332, 389, 415, 430, 437, 486, 499, 576, 590, 595, 742, 769], "q = (1/2, 1/2, 0)": [46, 151, 187, 240, 257, 278, 287, 295, 296, 333, 357, 363, 400, 431, 437, 439, 443, 473, 476, 531, 560, 612, 646, 748], "q = (0, 0, 1/2)": [53, 87, 131, 170, 198, 211, 262, 275, 302, 302, 303, 333, 365, 367, 415, 427, 438, 459, 505, 512, 517, 651, 743, 808]}, "dispersion_cm-1": {"(ζ, 0, 0)": {"ζ = 0": [0, 0, 0, 100, 209, 241, 242, 260, 269, 294, 314, 332, 352, 378, 423, 431, 471, 483, 509, 512, 571, 620, 751, 761], "ζ = 1/4*": [20, 26, 48, 107, 207, 240, 244, 254, 265, 301, 308, 332, 348, 380, 421, 429, 472, 479, 507, 522, 574, 619, 749, 763], "ζ = 1/2": [32, 47, 88, 128, 201, 239, 240, 250, 262, 294, 311, 332, 336, 383, 418, 426, 461, 481, 504, 544, 579, 613, 745, 766], "ζ = 3/4*": [37, 61, 112, 153, 196, 220, 239, 259, 260, 280, 317, 323, 332, 387, 416, 426, 446, 485, 500, 565, 585, 604, 743, 768], "ζ = 1": [38, 66, 120, 167, 195, 209, 239, 258, 269, 272, 317, 320, 332, 389, 415, 430, 437, 486, 499, 576, 590, 595, 742, 769]}, "(0, ζ, 0)": {"ζ = 0": [0, 0, 0, 166, 206, 241, 242, 263, 294, 295, 332, 346, 352, 364, 426, 431, 483, 496, 509, 526, 616, 620, 713, 761], "ζ = 1/4*": [33, 108, 189, 196, 232, 239, 252, 283, 294, 320, 341, 348, 401, 410, 428, 440, 464, 479, 486, 529, 586, 595, 698, 753], "ζ = 1/2": [45, 150, 181, 252, 255, 275, 286, 294, 295, 335, 355, 373, 384, 426, 442, 443, 451, 472, 474, 525, 568, 608, 648, 748], "ζ = 3/4*": [93, 114, 183, 222, 245, 260, 262, 269, 295, 304, 329, 333, 361, 416, 419, 437, 451, 457, 480, 568, 578, 602, 695, 754], "ζ = 1": [38, 66, 120, 167, 195, 209, 239, 258, 269, 272, 317, 320, 332, 389, 415, 430, 437, 486, 499, 576, 590, 595, 742, 769]}, "(0, 0, ζ)": {"ζ = 0": [0, 0, 0, 100, 209, 242, 258, 260, 269, 294, 306, 332, 352, 378, 386, 431, 461, 483, 501, 509, 580, 620, 761, 810], "ζ = 1/8*": [28, 29, 55, 110, 196, 250, 256, 266, 268, 296, 309, 332, 349, 377, 393, 428, 459, 474, 506, 509, 571, 627, 758, 811], "ζ = 1/4*": [45, 55, 98, 138, 182, 247, 262, 266, 279, 299, 315, 333, 349, 372, 408, 420, 450, 464, 509, 510, 551, 638, 751, 811], "ζ = 3/8*": [52, 78, 123, 172, 173, 230, 263, 272, 289, 302, 312, 333, 362, 367, 414, 426, 437, 460, 509, 512, 528, 648, 745, 809], "ζ = 1/2": [53, 87, 131, 170, 198, 211, 262, 275, 302, 302, 303, 333, 365, 367, 415, 427, 438, 459, 505, 512, 517, 651, 743, 808]}}, "density_of_states": {"bin_width_cm-1": 50, "percent_of_modes": [1, 5, 5, 3, 8, 16, 11, 8, 11, 10, 5, 5, 4, 2, 1, 4, 0]}, "mean_frequency_cm-1": 378, "mean_frequency_by_element_cm-1": {"Li": 356, "Ta": 170, "O": 446}, "debye_temperature_of_the_mean_frequency_K": 725, "widest_gap_cm-1": 0, "zero_point_energy_meV_per_atom": 70.2, "vibrational_free_energy_meV_per_atom": {"50 K": 70, "100 K": 69, "200 K": 62, "298 K": 48, "600 K": -30, "1000 K": -189}, "vibrational_entropy_J_per_K_mol_atoms": {"50 K": 1.0, "100 K": 3.4, "200 K": 10.4, "298 K": 17.0, "600 K": 31.8, "1000 K": 44.0}, "isochoric_heat_capacity_J_per_K_mol_atoms": {"50 K": 1.8, "100 K": 6.1, "200 K": 14.3, "298 K": 18.7, "600 K": 23.0, "1000 K": 24.2}, "isochoric_specific_heat_at_298_K_J_per_g_K": 0.563, "mean_on_site_force_constant_N_per_m": {"Li": 57, "Ta": 534, "O": 215}, "rms_displacement_along_one_axis_at_298_K_Å": null, "rms_displacement_along_one_axis_at_0_K_Å": null, "rms_displacement_by_axis_at_298_K_Å": null}, "ground_state": {"method": "r²SCAN", "program": "dft", "energy_above_hull_meV_per_atom": 60, "magnetic_order": "none"}, "notes_on_the_results": {"notes": ["The zone's boundary is listed only where a wave doubles the cell. The softest mode there has 68% of its kinetic energy on Ta, 21% on O and 11% on Li, and moves the atoms mostly along b. Li moves furthest.", "The spectrum has no gap wider than 6 cm⁻¹.", "A mode at Γ or on the zone's boundary is too soft, beside the calculation's noise, to be sure of its frequency or that it's real, so the displacements are unsettled and may be far off, and the sums at 50 to 200 K are less sure than the rest.", "The remaining notes are on the crystal's structure and ground state.", "The crystal lies 60 meV per atom above another structure of this formula, a measured one (COD 2202041) in space group C2/c."]}, "run_times": {"this_property": ["r²SCAN single point, 21 runs (8 atoms, 288 k-points): 11 to 16 s each on 4 vCPUs (AMD EPYC), summing to 5.2 min.", "r²SCAN single point, 130 runs: from 7 s (16 atoms, 144 k-points) to 18 s (32 atoms, 72 k-points) on 16 vCPUs, summing to 25 min.", "r²SCAN DFPT permittivity and Born charges with their ground state (8 atoms, 128 k-points, further k-points of its own for the field's response): 11 s on 16 vCPUs (AMD EPYC).", "phonopy, phonon spectrum and thermal properties from given force constants (8 atoms): 5 s on 4 vCPUs (AMD EPYC).", "phonopy, phonon density of states from given force constants (8 atoms): 3 s on 4 vCPUs (AMD EPYC).", "phonopy, phonon dispersion from given force constants (8 atoms): 2 s on 4 vCPUs (AMD EPYC).", "Together these used 7.1 vCPU-hours."]}}